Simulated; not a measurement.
{"material": "amorphous Si₈₀Na₁₅Zn₅ oxide", "nominal_atomic_percent": {"Na": 5.5, "O": 63.3, "Si": 29.36, "Zn": 1.83}, "how_its_cells_were_made": "The learned potential PET-MAD-S 1.6 cooled 6 melts of about 101 atoms (starting temperature 4100 to 4500 K) at 90 to 99 K/ps, with its pressure corrected to DFT's, to 45% of their starting temperature, and then to 300 K in a few ps. VASP, in r²SCAN+rVV10 without spin, then relaxed each glass's atoms and volume at 0 K. Springs kept the hot anions from pairing. So fast a quench leaves more disorder than a real glass has, and the composition may really crystallise or unmix.", "cells": 6, "density": {"method": "The volume that VASP's r²SCAN+rVV10 gave after the learned potential's quench.", "known_error": "It was 4% from the measured density (root mean square) in 45 oxide glasses and dense films.", "g_per_cm3": 2.42}, "thermal_conductivity": {"method": "Calculated by the harmonic theory of Allen and Feldman, in r²SCAN+rVV10 without spin, by our plane-wave PAW DFT code. That relaxed each cell's atoms again at its volume, to 0.003 eV/Å, and found its force constants by perturbation theory, at 500 eV and Γ. They were interpolated to 4×4×4 wavevectors, with the long-ranged forces of the Born charges. A mode's diffusivity sums its couplings to the others by the heat flux, and we gave that sum's delta function a Gaussian's standard deviation of 1.4 to 1.5 meV, which is four spacings of the lower half of the modes. The modes have Bose–Einstein statistics, and the structure is frozen at every temperature. Anharmonicity, the long free paths of sound waves, any electrons' heat and a film's interfaces are left out.", "known_error": "It usually reads low, and it failed its check on films. For about 55 bulk oxide glasses at room temperature, it gave a median 0.8 of the measured value, and 0.65 to 1.1 for eight in ten. About a quarter of those were measured as diffusivities, which we multiplied by our own heat capacities. For 19 oxide and nitride films the median was 0.8 too, but that range was 0.5 to 1.6, and it predicted the changes between one laboratory's films no better than assuming none. In–Zn and In–Ga–Zn oxides read 0.45 to 0.75, and no oxide of Hf or Zr could be checked. Other temperatures are nearly unchecked, and the cold values can be much lower still, as Si₃N₄'s was at 100 K.", "numerical_tests": "In tests on three to fourteen oxide cells each, other k-points, a higher cutoff or HSE06 moved the value at 300 K by under 2%. Twice the atoms moved Al₂O₃'s by 2%, and SiO₂'s by −1 ± 8%. VASP's force constants, with our own sum, agreed within 3% in two cells.", "cautions": ["Some of these results are doubtful; see the notes after them."], "at_300_k_w_per_m_k": 0.874, "its_standard_error_over_the_cells": 0.02, "by_cell_at_300_k_w_per_m_k": {"1": 0.781, "2": 0.883, "3": 0.912, "4": 0.877, "5": 0.925, "6": 0.863}, "thermal_diffusivity_at_300_k_mm2_per_s": 0.485, "by_temperature_w_per_m_k": {"100 K": 0.454, "150 K": 0.618, "200 K": 0.731, "250 K": 0.812, "300 K": 0.874, "400 K": 0.958, "500 K": 1.01, "600 K": 1.05}, "notes_on_the_results": {"cautions": ["In cell 1, some interpolated modes away from Γ are imaginary, and are left out."]}}, "minimum_thermal_conductivity": {"method": "Cahill and Pohl's formula, for comparison, with the speeds of sound from Voigt's averages of VASP's r²SCAN+rVV10 elastic constants. For those a learned potential proposed how the ions follow a strain.", "known_error": "For about 75 oxides and nitrides, the value at 300 K was a median 1.0 times the measured one, and 0.7 to 1.6 for eight in ten. Such cells' Young's moduli average about a fifth under the measured ones, so the speeds are probably a tenth low.", "longitudinal_and_transverse_speeds_km_per_s": [5.31, 3.17], "at_300_k_w_per_m_k": 0.98, "at_high_temperature_w_per_m_k": 1.1}, "thermodynamics": {"method": "Our harmonic sums over the same r²SCAN+rVV10 modes of our DFT code, at constant volume.", "known_error": "They weren't checked against measurements. They leave out anharmonicity, expansion, the glass transition and the configurational entropy.", "heat_capacity_j_per_g_k": {"100 K": 0.292, "150 K": 0.439, "200 K": 0.56, "250 K": 0.659, "300 K": 0.743, "400 K": 0.869, "500 K": 0.956, "600 K": 1.01}, "vibrational_entropy_at_300_k_j_per_k_and_mole_of_atoms": 15.8, "zero_point_energy_mev_per_atom": 97.9}, "vibrations": {"method": "Our sums over the same harmonic r²SCAN+rVV10 modes and Allen–Feldman diffusivities of our DFT code, with the cells pooled. A participation ratio is 1 where all atoms share a mode's energy equally.", "known_error": "They weren't checked against measurements. In four cells of various glasses, VASP's wavenumbers agreed within about 5 cm⁻¹ (root mean square). So small a cell describes the lowest band poorly, and overstates a localised mode's participation ratio.", "columns": ["per cent of the modes", "their mean diffusivity in mm²/s", "per cent of the conductivity at 300 K", "their mean participation ratio at Γ", "per cent of the infrared intensity at Γ, by the Born charges of every cell"], "by_wavenumber_per_cm": {"0 to 100": [8.1, 0.777, 20.6, 0.31, 0.4], "100 to 200": [13.4, 0.66, 28.1, 0.39, 1.1], "200 to 300": [12.0, 0.538, 19.1, 0.43, 1.4], "300 to 400": [12.7, 0.421, 14.1, 0.47, 3.8], "400 to 500": [11.7, 0.319, 8.6, 0.45, 11.2], "500 to 600": [5.3, 0.24, 2.5, 0.36, 2.9], "600 to 700": [4.6, 0.292, 2.1, 0.35, 2.6], "700 to 800": [6.7, 0.28, 2.3, 0.29, 4.8], "800 to 900": [4.8, 0.145, 0.7, 0.21, 5.0], "900 to 1000": [3.6, 0.063, 0.2, 0.08, 12.9], "1000 to 1100": [8.5, 0.164, 0.8, 0.2, 38.7], "1100 to 1200": [7.2, 0.26, 0.8, 0.22, 13.3], "1200 to 1300": [1.6, 0.23, 0.1, 0.12, 2.1]}}, "dielectric_response": {"method": "Perturbation theory in r²SCAN+rVV10 by our DFT code, on a shifted 2×2×2 mesh, with the ions' part from the harmonic modes at Γ. One soft mode can dominate that part in a cell, so these are medians over every cell.", "known_error": "These weren't themselves checked against measurements. In 356 oxide cells both constants were a median 2% above those of a method in VASP, whose static constant erred by about 25% against measured oxides. That one was 1.6 to 1.8 times too high for five of nine films with much La or Zr, and only 0.4 to 0.6 of the four highest measured constants, those of Nb₂O₅, SrTa₂O₆, LaLuO₃ and a bismuth borate.", "electronic_dielectric_constant": 2.23, "static_dielectric_constant": 5.19, "mean_born_charges_e": {"Na": 1.1, "O": -1.62, "Si": 3.17, "Zn": 1.86}}, "run_times": ["r²SCAN+rVV10 relaxation, perturbation theory with a field and Allen–Feldman sums in our DFT code, 6 runs (97 to 103 atoms): 318 to 486 s each on 16 vCPUs (AMD EPYC)."]}